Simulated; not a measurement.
{"formula": "CaZnIn", "space_group": "P6_3/mmc", "property": "relaxed structure and formation energy", "method": {"name": "r²SCAN", "program": "dft", "known_error": "On alloys and other crystals with few anions or none in our tests, it missed measured formation enthalpies by 0.05 eV per atom and volumes by 1.5% on average. Its competing phases and elements may have used any of our builds. Put on one zero, their energies agreed within 0.13 meV per atom in nine of ten, but about one magnetic run in fifty ended in another state."}, "notes": ["A learned potential took the relaxation's first steps, and DFT finished it. No distortion of lower symmetry was looked for, except any that an order of spins or orbitals brings, so the crystal may be unstable against one.", "The hull is built from a list of measured and predicted phases of these elements, in the same method. Most of those were relaxed by a learned potential and then loosely by DFT, which in a few left the potential's cell as it was.", "The states at the Fermi level are averaged over about 0.1 eV.", "The formation energy is relative to fcc Ca, hcp Zn and tetragonal In."], "values": {"formation_energy_eV_per_atom": -0.448, "energy_above_hull_meV_per_atom": 22, "cohesive_energy_eV_per_atom": 2.43, "band_gap_eV": 0.0, "states_at_fermi_level_per_eV_per_atom": 0.34, "unenhanced_sommerfeld_coefficient_mJ_per_K2_per_mol_of_atoms": 0.8, "density_g_per_cm3": 5.12, "volume_Å3_per_atom": 23.8, "magnetic_order": "none", "dimensions_of_bonding": 3, "is_polar": false, "nearest_neighbours_Å": {"Zn–In": 2.72, "Ca–Zn": 3.29}, "neighbours": {"Ca": "6 Zn at 3.29 Å, 6 In at 3.29 Å and 2 Ca at 3.71 Å", "Zn": "3 In at 2.72 Å and 6 Ca at 3.29 Å", "In": "3 Zn at 2.72 Å and 6 Ca at 3.29 Å"}, "lowest_mixture_of_other_formulas": [{"formula": "CaIn", "space_group": "I4/mmm", "share_of_atoms": 0.4, "formation_energy_eV_per_atom": -0.586, "structure_is_from": "the Materials Project"}, {"formula": "CaZn5", "space_group": "P6/mmm", "share_of_atoms": 0.4, "formation_energy_eV_per_atom": -0.263, "structure_is_from": "the Materials Project"}, {"formula": "CaIn2", "space_group": "P6_3/mmc", "share_of_atoms": 0.2, "formation_energy_eV_per_atom": -0.594, "structure_is_from": "the Materials Project"}], "energy_above_that_mixture_meV_per_atom": 10}, "structure": {"cell": {"a": 4.716, "c": 7.415}, "sites": [["Ca", "2a", 0, 0, 0], ["Zn", "2c", "1/3", "2/3", 0.25], ["In", "2d", "1/3", "2/3", 0.75]], "relaxed_in": "r²SCAN", "before_relaxation": {"source": "a calculated one from the Alexandria database", "space_group": "P6_3/mmc", "cell": {"a": 4.78, "c": 7.354}, "sites": [["Ca", "2a", 0, 0, 0], ["Zn", "2c", "1/3", "2/3", 0.25], ["In", "2d", "1/3", "2/3", 0.75]]}}, "notes_on_the_results": {"notes": ["The crystal lies 22 meV per atom above another structure of this formula, one from OQMD in space group Pnma. That structure has a formation energy of −0.470 eV per atom and 23.7 Å³ per atom, and is listed with 12 atoms in its primitive cell. On its own mesh of k-points, that structure's gap is zero in r²SCAN.", "No lower state came from starting with parallel or opposed spins."]}, "run_times": {"relaxation_and_ground_state": ["The learned potential PET-MAD, first guess at the structure, which DFT may not use (6 atoms): 11 s on 4 vCPUs (Intel Xeon).", "r²SCAN single point, 10 runs: from 5 s (6 atoms, 384 k-points, light settings) to 24 s (6 atoms, 847 k-points) on 4 vCPUs (Intel Xeon), summing to 2.4 min.", "r²SCAN single point, 3 runs (12 atoms, spin-polarised, light settings): from 6 s (160 k-points) to 13 s (256 k-points) on 16 vCPUs (Intel Xeon), summing to 28 s.", "r²SCAN relaxation (6 atoms, 320 k-points, 5 steps): 37 s on 4 vCPUs (Intel Xeon).", "r²SCAN relaxation (6 atoms, 847 k-points, 4 steps): 9 s on 16 vCPUs (Intel Xeon).", "r²SCAN single point with band energies (6 atoms, 486 k-points, bands at 138 k-points): 11 s on 4 vCPUs (Intel Xeon).", "Together these used 23 vCPU-minutes."]}}